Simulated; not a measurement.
{"series": "The residual resistivity of Al6Re (space group Cmcm) with defects, about 6 for each 100 of all the crystal's sites", "what_changes": "the defect", "about": "These values are gathered from the members' own records, and the series may have further members that aren't given here. A pair of members is compared in the methods that have both. The methods disagree on it if two put it in opposite orders, each by more than any stated margin, and it's otherwise too close to tell if one is within that margin. Signs are counted likewise. A percentage is null where the mean size is within the margin. Agreement between methods doesn't show that they're right.", "quantities": [{"quantity": "the residual resistivity, in µΩ·cm", "methods_and_checks": ["The Kubo–Greenwood formula on plane-wave DFT in VASP, with our own extrapolation from an added scattering rate η to none, in three random supercells of about 200 sites, with their atoms at rest after relaxations by a learned potential and then PBEsol. The cells' scatter leaves a value unsure by several per cent or more, in all the methods alike, so close members' order is unsure. We didn't calculate whether a crystal would hold so much disorder. We compared about 680 of our results with about 3 defects for each 100 sites, in PBEsol, with the dilute limit by another method and program, which they needn't match exactly. In hosts with ample carriers, about 530 defects with no spin gave a median of 0.99 times that limit, with four fifths between 0.78 and 1.22 times, and all between 0.3 and 2.5. Another 70 weak scatterers, whose limit is under 5 µΩ·cm, gave 0.8 to 2.3 times, and 34 that were run with spin 0.2 to 1.9. In semimetals and other hosts with few carriers, 46 gave 0.1 to 3.3 times. That leaves out the cases that we call unresolved and ten whose guests lay in another place, and no larger amount was compared. The functionals share these errors, so their spread is no bound on them. This method narrowly passed its lab check on crystals. r²SCAN (or PBEsol, for three with moments) was off by a factor of 1.32 on average, where our limit for passing is 1.35, against the measured residual resistivities of 21 crystals with 2 to 26% of vacancies or solutes. It gave 0.6 to 1.3 times the measured value, but 3.5 times for one nitride whose perfect crystal is unstable. It put in the right order all ten pairs that differ only in amount, and whose measured values differ by over 20%. None had interstitials or exchanged atoms, and none was of NiAl, TiN, Ru, Mo, Rh or Ir."], "members": [{"member": "Al on sites of Re", "note": "The perfect crystal should give zero, but gives 10 µΩ·cm in r²SCAN, 11 µΩ·cm in PBEsol and 11 µΩ·cm in LDA, as the fit can take low transitions between a crystal's own bands for scattering, and a distorted host may truly scatter. This value may be too high by about as much. Even with no defects, the shaken crystal's atoms ended 0.09 Å (rms) from the sites that another functional gave, though it has no imaginary phonon in our other runs. ", "r²SCAN": 83.1, "PBEsol": 80.8, "LDA": 80.8}, {"member": "Re on sites of Al", "note": "Even with no defects, the shaken crystal's atoms ended 0.09 Å (rms) from the sites that another functional gave, though it has no imaginary phonon in our other runs. In the relaxation up to 6 of a cell's atoms on sites moved by over 0.6 Å, so many of its defects may have changed their form, and the name says only how they began.", "r²SCAN": 269.0, "PBEsol": 257.0, "LDA": 255.0}, {"member": "vacancies on sites of Al", "note": "Even with no defects, the shaken crystal's atoms ended 0.09 Å (rms) from the sites that another functional gave, though it has no imaginary phonon in our other runs. In the relaxation up to 8 of a cell's atoms on sites moved by over 0.6 Å, so many of its defects may have changed their form, and the name says only how they began. A relaxation stopped early, with forces of up to 0.13 eV/Å and pressures of up to 0.1 GPa.", "r²SCAN": 145.0, "PBEsol": 138.0, "LDA": 137.0}, {"member": "vacancies on sites of Re", "note": "The perfect crystal should give zero, but gives 10 µΩ·cm in r²SCAN, 11 µΩ·cm in PBEsol and 11 µΩ·cm in LDA, as the fit can take low transitions between a crystal's own bands for scattering, and a distorted host may truly scatter. This value may be too high by about as much. Even with no defects, the shaken crystal's atoms ended 0.09 Å (rms) from the sites that another functional gave, though it has no imaginary phonon in our other runs. ", "r²SCAN": 86.1, "PBEsol": 82.3, "LDA": 82.4}], "agreement": {"margin": 2.0, "all methods": {"on_each_member's_sign": {"agree": 4, "disagree": 0}, "on_each_pair's_order": {"agree": 5, "disagree": 0, "too_close_to_tell": 1}}, "PBEsol against r²SCAN": {"on_each_member's_sign": {"agree": 4, "disagree": 0}, "on_each_pair's_order": {"agree": 5, "disagree": 0, "too_close_to_tell": 1}, "mean_difference": -6.27, "mean_absolute_difference_as_percent_of_the_mean_size": 4.3, "mean_absolute_difference_in_changes_between_members_as_percent_of_their_mean_size": 5.2}, "LDA against r²SCAN": {"on_each_member's_sign": {"agree": 4, "disagree": 0}, "on_each_pair's_order": {"agree": 5, "disagree": 0, "too_close_to_tell": 1}, "mean_difference": -7.0, "mean_absolute_difference_as_percent_of_the_mean_size": 4.8, "mean_absolute_difference_in_changes_between_members_as_percent_of_their_mean_size": 6.4}}}]}